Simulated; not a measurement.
{"formula": "FeSc2VO6", "space_group": "P1", "property": "magnetic ordering temperature, exchange couplings and magnons", "method": {"name": "r²SCAN+U (U = 2.5 eV on Fe and 1 eV on V) fit to collinear orders' energies, with a classical Monte Carlo", "program": "The DFT code and UppASD 6.0.2", "known_error": "On oxides and fluorides with a U it was mostly too low, and came within a quarter of the measured ordering temperature for 7 of 9 in our first test but only 1 of 11 in a second, where it gave 0.1 to 2 times the measured one, and it was far too high for a ferromagnetic iodide."}, "notes": ["These values belong to the calculated collinear order, which may well not be the real one, and another order would have others.", "The couplings are from the energies of collinear orders, with the relaxed crystal held. 27 runs were made, in cells of up to 20 atoms. The k-meshes have 48 to 100 points.", "The Curie–Weiss temperature is much rougher than an ordering temperature, and can have the wrong sign where couplings compete.", "A coupling's neighbours are the number of such pairs that an atom of its first site has, on average.", "With a U the couplings and magnons may still be too strong. Classical spins order too low, which can hide that in the temperature.", "The remaining notes are on the crystal's structure and ground state.", "In our tests on oxides, the gap in r²SCAN with a U missed measured ones by 0.5 eV on average, and was about as often too wide as too narrow.", "r²SCAN+U can choose the wrong magnetic order, or give one to a crystal that really has none."], "caution": "Some of these results are doubtful; see the notes after them.", "values": {"neel_temperature_K": null, "mean_field_temperature_K": null, "curie_weiss_temperature_K": -13, "model_keeps_the_order": null, "magnon_bandwidth_meV": null, "mean_spins_with_what_they_induce_μB": {"Fe": 4.0, "V": 1.0}, "chief_couplings": [{"pair": "Fe–V", "distance_Å": 3.69, "neighbours": 1, "spins": "opposed", "J_meV": -1.67}, {"pair": "Fe–V", "distance_Å": 3.73, "neighbours": 1, "spins": "parallel", "J_meV": 2.49}, {"pair": "Fe–V", "distance_Å": 3.79, "neighbours": 1, "spins": "opposed", "J_meV": -6.27}, {"pair": "Fe–V", "distance_Å": 3.81, "neighbours": 1, "spins": "opposed", "J_meV": -7.3}, {"pair": "Fe–V", "distance_Å": 3.87, "neighbours": 1, "spins": "parallel", "J_meV": 3.25}, {"pair": "Fe–V", "distance_Å": 3.96, "neighbours": 1, "spins": "opposed", "J_meV": 2.39}, {"pair": "Fe–Fe", "distance_Å": 5.27, "neighbours": 2, "spins": "opposed", "J_meV": 0.5}, {"pair": "Fe–Fe", "distance_Å": 5.52, "neighbours": 2, "spins": "opposed", "J_meV": -0.57}, {"pair": "V–V", "distance_Å": 5.52, "neighbours": 2, "spins": "opposed", "J_meV": 0.65}]}, "structure": {"cell": {"a": 5.151, "b": 5.219, "c": 5.519, "alpha": 117.47, "beta": 90.75, "gamma": 118.95}, "sites": [["Fe", "1a", 0, 0, 0], ["Sc", "1a", 0.2142, 0.4402, 0.6384], ["Sc", "1a", 0.7118, 0.4327, 0.1421], ["V", "1a", 0.5079, 0.0196, 0.5244], ["O", "1a", 0.1335, 0.5621, 0.3364], ["O", "1a", 0.3147, 0.2073, 0.8055], ["O", "1a", 0.3926, 0.1908, 0.3199], ["O", "1a", 0.6101, 0.9263, 0.8227], ["O", "1a", 0.7644, 0.9229, 0.3389], ["O", "1a", 0.8876, 0.4989, 0.8116]], "relaxed_in": "r²SCAN+U (U = 2.5 eV on Fe and 1 eV on V)", "starting_structure": "a calculated one from the Alexandria database"}, "ground_state": {"method": "r²SCAN+U", "program": "dft", "energy_above_hull_meV_per_atom": 49, "magnetic_order": "antiferromagnetic"}, "notes_on_the_results": {"notes": ["They are fitted to E = −Σ J e·e over pairs of unit vectors, so a positive J favours parallel spins. There are 16 couplings, out to 5.6 Å, which take in those of longer bonds. Of the couplings, 7 are too small to tell from none, and taken as none. The fit misses the energies by 0.26 meV per spin, where those energies span 19 meV per spin. With only 7 of the couplings it misses by 0.40, so the others may be standing in for something else, and the results are rough.", "All of one atom's couplings add up to: Fe +18.7, V +17.3 meV. In such a sum each counts as positive where it favours this order. In the model, parallel spins lie 12 meV per spin above this order, with the structure held.", "Cooled in UppASD, the model ends in a spiral or canted state, 0.20 meV per spin below this order. That gain is 2.2% of the cooled state's energy. In that state the Fe–V pairs at 3.79 Å that are opposed in this order have a mean cosine of −0.89, and the Fe–V pairs at 3.96 Å that are opposed in this order have a mean cosine of −0.02. The gain is under twice what the fit misses its own energies by, so it doesn't show which state is really lower.", "In a classical Monte Carlo (UppASD) the cooled state orders at 34 K, against 71 K in mean field. Since that state isn't the collinear order that was calculated, neither of its temperatures is given as a value.", "With the same couplings, quantum spins that all had one S would have mean-field and Curie–Weiss temperatures (S + 1)/S times as large as these classical ones. But the model's moments differ in size, and if the real spins do too, no such factor holds."]}, "run_times": {"this_property": ["r²SCAN+U single point, 25 runs (20 atoms, spin-polarised): from 17 s (48 k-points) to 26 s (60 k-points) on 16 vCPUs (AMD EPYC), summing to 8.7 min.", "r²SCAN+U single point, 2 runs (10 atoms, 100 k-points, spin-polarised): 24 to 26 s each on 4 vCPUs (AMD EPYC).", "UppASD, classical Heisenberg Monte Carlo temperature scan with the model's ground state (4 spins and 18 couplings per cell, supercells of some thousands of spins): 2.3 min on 16 vCPUs (AMD EPYC).", "Together these used 3.0 vCPU-hours."]}}